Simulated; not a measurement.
{"material": "amorphous Si₃N₄", "defect": "interstitial Br", "method": "These results are calculated by density functional theory, in the hybrid HSE06 unless a key names another functional. The film is modelled by 6 periodic cells, with no surface, which were chosen from 32 for a low energy, a wide gap and few dangling bonds. First learned NEP potentials quenched them from the melt at about 20 K/ps and a chosen density, with springs against gas molecules, and the learned PET-MAD-S 1.6 annealed those. r²SCAN then aged each by keeping whichever of over 100 local disturbances lowered it, and r²SCAN+rVV10 relaxed it to zero stress. Plain r²SCAN then relaxed its atoms once more. Each site is a random hollow of a cell. The film only relaxes about the defect, and isn't melted or annealed with it, so an impurity that was there during growth may be bonded otherwise. The search can move the defect by a bond or more, and to another place at each charge. Our plane-wave PAW DFT code relaxed each charge at fixed volume and spin, first in r²SCAN (500 eV) from distorted starts and from the neighbouring charges' structures, and then in HSE06 (450 eV) from the best of those, at Γ. Spin–orbit coupling and zero-point motion are left out. Charged cells have Kumagai and Oba's correction, and vertical levels that of Gake et al., both in our own code, with the film's dielectric constants from perturbation theory in r²SCAN, at Γ in one to three of its cells.", "known_error": "In our tests, mostly on vacancies, H and main-group guests in oxides and nitrides, a site's thermodynamic level in HSE06 moved by 0.05 eV in VASP at the same structures (root mean square), by 0.2 in a cell four times as large, and by 0.2 with 60% more starts, which moved a mean of six sites by 0.1. Most hardly moved, and a few by 1 eV or more. Those starts moved HSE06's vertical levels by 0.4 eV, and formation energies in both HSE06 and r²SCAN by 0.2, apart from two sites in Si₃N₄. Where we compared them, HSE06's gaps of such cells lay from about 1.5 eV under measured ones (SiO₂ and AlN) to about 1 over (Nb₂O₅), so whether a level near an edge is in a real film's gap isn't settled.", "check_against_measurements": "We found no measured level of an identified defect in an amorphous nitride. In HSE06, eleven vertical levels in amorphous oxides were 0.9 eV from measured absorption, photoemission and detrapping energies (root mean square), which misses our bar of 0.6, though an absorption also has the attraction that these leave out. The error in a change was 1.2 eV, against 2.1 for predicting none. HSE06's thermodynamic levels in two silicate glasses failed against redox potentials in melts: under 80% of pairs were in order, and changes were worse than predicting none. A melt compensates each charge and these cells don't, and the errors follow the defect's charge, by about 1 eV for each unit.", "definitions": "A level is the Fermi level at which two relaxed charges are equal in energy, whatever barrier lies between them. A vertical level keeps the atoms of its first charge, and has no attraction between electron and hole. Each method's edges are its own highest filled and lowest empty levels of the same cell with nothing added. They can be tail states, and they and the film's own traps can lie on the miscoordinated atoms that a fast quench leaves. U is the level at which a charge gains an electron less that at which it loses one. It is given only at sites where every carrier is on or beside the defect, so its mean needn't be the difference of the mean levels. A carrier counts as spread if under about half of it lies in a sphere of 15 atoms' volume. So small a cell can't hold a shallow, hydrogen-like state. A state with no unpaired electron is spin-restricted. Each method has its own state of each charge, which is the lowest that it found, except that one with a spread carrier has to be 0.7 eV lower to count, and one with a carrier trapped elsewhere 0.5 eV. Charges that weren't tried can be lower, as the film itself can trap further carriers. A bond is any contact within 0.45 Å of the covalent radii's sum that no third atom bridges at over 80°. Formation energies have the Fermi level at the method's own valence edge, and exchange atoms with solid Br₂. They leave out what the glass itself gained, where undoing the defect shows a gain. An atom's spin or share is that in its Voronoi cell.", "charges_tried": ["+1", "0", "−1"], "site": "5 of 6", "place_angstrom": [0.67, 9.6, 9.25], "the_host_cells_atoms_by_number_of_bonds_in_r2scan": {"N": {"3": 62, "4": 2}, "Si": {"4": 46, "5": 2}}, "structure_before_relaxing_made_from_the_r2scan_host": {"lattice_angstrom": [[10.525, -0.231, 0.111], [-0.231, 10.888, -0.115], [0.111, -0.115, 10.634]], "positions_angstrom": {"N1": [6.14, 2.13, 5.63], "N2": [4.15, 8.65, 9.41], "N3": [0.0, 9.87, 6.11], "N4": [9.1, 1.1, 1.69], "N5": [2.66, 4.14, 2.03], "N6": [0.7, 3.73, 5.88], "N7": [0.6, 5.98, 2.21], "N8": [2.1, 9.37, 7.78], "N9": [10.3, 8.04, 4.06], "N10": [5.44, 8.87, 4.57], "N11": [0.12, 5.37, 7.87], "N12": [2.52, 6.54, 8.42], "N13": [10.25, 6.74, 10.46], "N14": [2.95, 8.1, 3.12], "N15": [2.86, 10.4, 5.28], "N16": [4.92, 2.4, 8.09], "N17": [0.61, 7.28, 6.35], "N18": [9.26, -0.08, 9.71], "N19": [9.66, 2.34, 9.97], "N20": [4.09, 3.38, 10.2], "N21": [3.01, 10.22, 1.38], "N22": [3.93, 6.18, 0.25], "N23": [1.98, 7.76, 0.43], "N24": [7.97, 9.68, 3.12], "N25": [8.22, 8.2, 5.68], "N26": [0.35, 0.19, 3.72], "N27": [6.12, 10.61, 1.55], "N28": [1.26, 1.12, 6.49], "N29": [5.15, 4.62, 6.05], "N30": [10.47, 2.83, 3.38], "N31": [7.03, 5.16, 3.85], "N32": [1.1, 1.26, 0.99], "N33": [8.49, 5.02, 9.68], "N34": [3.44, 2.35, 5.84], "N35": [2.41, 1.85, 3.49], "N36": [1.78, 5.57, 4.56], "N37": [8.13, 8.81, 0.47], "N38": [6.83, 9.54, 8.66], "N39": [6.42, 5.4, 0.99], "N40": [5.69, 7.95, 1.97], "N41": [5.95, 7.3, 7.39], "N42": [8.55, 3.98, 1.61], "N43": [3.24, 7.78, 5.89], "N44": [8.38, 3.35, 5.62], "N45": [6.32, 7.19, 10.03], "N46": [8.67, 6.76, 2.26], "N47": [4.72, 10.14, 7.23], "N48": [7.15, 2.58, 10.06], "N49": [4.84, 0.74, 3.73], "N50": [4.03, 1.66, 1.36], "N51": [7.44, 1.88, 3.26], "N52": [3.21, 0.65, 9.47], "N53": [7.64, 5.71, 6.67], "N54": [7.04, 10.66, 5.75], "N55": [5.97, 4.81, 8.76], "N56": [2.23, 3.36, 8.13], "N57": [9.67, 5.49, 4.77], "N58": [7.55, 1.21, 7.78], "N59": [4.93, 3.42, 3.47], "N60": [4.44, 6.27, 3.86], "N61": [1.66, 4.91, 10.36], "N62": [8.75, 7.65, 8.43], "N63": [0.15, 9.09, 1.59], "N64": [9.34, 1.27, 5.51], "Si65": [6.0, 5.54, 7.22], "Si66": [1.6, 10.38, 6.49], "Si67": [8.34, 9.19, 9.41], "Si68": [9.95, 9.41, 3.14], "Si69": [3.11, 4.68, 0.42], "Si70": [2.07, 8.8, 1.75], "Si71": [3.39, 1.04, 4.69], "Si72": [2.76, 0.76, 0.57], "Si73": [5.68, 3.25, 9.38], "Si74": [6.94, 5.61, 9.91], "Si75": [6.44, 10.62, 7.35], "Si76": [1.4, 4.75, 3.05], "Si77": [4.68, 0.23, 2.08], "Si78": [8.56, 3.54, 10.53], "Si79": [7.62, 5.35, 2.2], "Si80": [7.73, 0.42, 2.46], "Si81": [8.31, 1.43, 9.26], "Si82": [0.03, 0.45, 5.46], "Si83": [3.52, 10.02, 8.53], "Si84": [10.05, 1.04, 0.24], "Si85": [0.92, 6.4, 0.55], "Si86": [4.72, 7.88, 3.34], "Si87": [3.43, 2.38, 8.95], "Si88": [5.4, 6.75, 0.8], "Si89": [5.9, 2.08, 3.99], "Si90": [7.67, 7.37, 7.05], "Si91": [4.92, 2.91, 6.47], "Si92": [7.75, 1.63, 6.09], "Si93": [7.14, 9.31, 4.81], "Si94": [3.21, 7.25, 9.87], "Si95": [9.61, 6.15, 8.97], "Si96": [9.91, 2.84, 5.18], "Si97": [3.59, 2.8, 2.58], "Si98": [9.41, 7.81, 1.01], "Si99": [4.15, 9.3, 5.74], "Si100": [8.1, 4.95, 5.23], "Si101": [0.47, 5.53, 5.91], "Si102": [5.34, 4.91, 4.3], "Si103": [8.87, 2.61, 2.54], "Si104": [2.08, 7.7, 7.17], "Si105": [0.91, 1.52, 2.78], "Si106": [9.96, 6.51, 3.39], "Si107": [2.89, 6.87, 4.43], "Si108": [6.92, 9.07, 1.65], "Si109": [1.61, 4.97, 8.63], "Si110": [10.02, 8.13, 5.72], "Si111": [5.72, 8.21, 8.82], "Si112": [1.89, 2.71, 6.55], "Br113": [0.67, 9.6, 9.25]}}, "gap_in_hse06_ev": 4.1, "gap_in_r2scan_ev": 3.12, "levels": [{"charges": "+1/0", "above_valence_edge_in_hse06_ev": 0.66, "below_conduction_edge_in_hse06_ev": 3.45, "above_valence_edge_in_r2scan_ev": -0.06}, {"charges": "0/−1", "above_valence_edge_in_hse06_ev": 0.72, "below_conduction_edge_in_hse06_ev": 3.39, "above_valence_edge_in_r2scan_ev": 0.18}], "vertical_levels": [{"from_charge": "+1", "to_charge": "0", "above_valence_edge_in_hse06_ev": 2.65, "below_conduction_edge_in_hse06_ev": 1.46}, {"from_charge": "0", "to_charge": "−1", "above_valence_edge_in_hse06_ev": 1.9, "below_conduction_edge_in_hse06_ev": 2.2}], "u_by_charge_in_hse06_ev": {"0": 0.06}, "states_in_hse06": [{"charge": "+1", "unpaired_electrons": 0, "carriers": "on or beside the defect", "lowest_of_the_charges_tried_at_fermi_levels": "below 0.66 eV", "formation_energy_in_r2scan_ev": 1.89, "correction_included_in_hse06_ev": 0.43, "bonds_of_the_added_Br": "N at 2.17, N at 2.19 Å", "new_bonds_between_anions": ["N8–Br113 at 2.19 Å", "N18–Br113 at 2.17 Å"], "other_minima": [{"uncorrected_energy_over_this_in_hse06_ev": 0.43, "unpaired_electrons": 2, "carriers": "some trapped elsewhere in the film"}], "unpaired_electrons_tried_in_either_method": [0, 2], "starts": {"HSE06": 2, "r²SCAN": 17}, "largest_force_ev_per_angstrom": 0.029, "relaxed_positions_of_atoms_that_moved_over_0.15_angstrom": {"N3": [0.07, 9.86, 5.98], "Si66": [1.65, 10.4, 6.34], "Br113": [0.33, 10.21, 8.83]}}, {"charge": "0", "unpaired_electrons": 1, "carriers": "on or beside the defect", "lowest_of_the_charges_tried_at_fermi_levels": "above 0.66 eV and below 0.72 eV", "formation_energy_in_r2scan_ev": 1.83, "bonds_of_the_added_Br": "Si at 2.46, Si at 2.58 Å", "atoms_with_most_spin": [{"atom": "N18", "spin": 0.54, "from_the_added_atom_angstrom": 2.4, "bonds": "Si at 1.77, Si at 1.82, Si at 1.88 Å"}, {"atom": "Br113", "spin": 0.3}], "unpaired_electrons_tried_in_either_method": [1], "starts": {"HSE06": 1, "r²SCAN": 15}, "largest_force_ev_per_angstrom": 0.033, "relaxed_positions_of_atoms_that_moved_over_0.15_angstrom": {"N18": [8.72, 0.0, 10.02], "Si81": [8.13, 1.51, 9.3], "Br113": [0.17, 10.27, 9.18]}}, {"charge": "−1", "unpaired_electrons": 0, "lowest_of_the_charges_tried_at_fermi_levels": "above 0.72 eV", "formation_energy_in_r2scan_ev": 2.0, "correction_included_in_hse06_ev": -0.03, "bonds_of_the_added_Br": "Si at 2.39, Si at 2.64 Å", "unpaired_electrons_tried_in_either_method": [0], "starts": {"HSE06": 1, "r²SCAN": 12}, "largest_force_ev_per_angstrom": 0.032, "relaxed_positions_of_atoms_that_moved_over_0.15_angstrom": {"N8": [2.23, 9.35, 7.66], "N18": [8.69, 0.03, 9.97], "Si81": [8.11, 1.48, 9.32], "Br113": [0.34, 10.08, 9.51]}}]}